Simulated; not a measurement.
{"formula": "TiP4", "space_group": "C2/c", "property": "altermagnetism and spin splitting", "method": {"name": "r²SCAN", "program": "dft", "known_error": "Its classing of a given order agreed with a second analysis for all 137 antiferromagnets in our tests, so it is as sure as the calculated order and structure."}, "notes": ["In the calculated order, spins are opposed in half of the Ti–Ti pairs at 3.39 Å. The real crystal's pattern can be another.", "The remaining notes are on the crystal's structure and ground state.", "r²SCAN can give a metal moments that are too large, or that the real one lacks, and can choose the wrong order."], "caution": "The crystal's structure or ground state is in some doubt; see the notes after the results.", "structure": {"cell": {"a": 5.361, "b": 11.403, "c": 6.118, "beta": 112}, "sites": [["Ti", "4e", 0, 0.0641, 0.25], ["P", "8f", 0.2211, 0.2715, 0.8135], ["P", "8f", 0.2205, 0.4068, 0.3182]], "relaxed_in": "r²SCAN", "starting_structure": "a calculated one from the Alexandria database"}, "values": {"is_altermagnet": false, "largest_spin_moment_within_a_sphere_μB": 0.57}, "ground_state": {"method": "r²SCAN", "program": "dft", "energy_above_hull_meV_per_atom": 55, "magnetic_order": "antiferromagnetic"}, "notes_on_the_results": {"notes": ["It isn't an altermagnet, since a translation takes one spin's atoms to the other's, which makes the two spins' bands the same at every k-point. None of the orders that were searched is one.", "The remaining notes are on the crystal's structure and ground state.", "In its magnetic order, a distortion strains the crystal by up to 0.4% and shifts atoms by up to 0.01 Å, which is averaged out in the structure that is given."]}}